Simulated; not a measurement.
{"formula": "Ba2Cu3VS6", "space_group": "C2/c", "property": "band gap", "method": {"name": "HSE06, without phonons or spin–orbit coupling, but for the values that name the coupling", "program": "dft", "known_error": "In our tests on nine compounds of Cu with an early transition metal, HSE06 was usually too wide, by 0.3 eV on average, and in two such oxides of Ag it was within 0.25."}, "notes": ["HSE06's band edges were sought on its k-mesh, at points where the ground state's bands lie at or near their edges, and where its own levels pointed to a narrower gap. So a place that symmetry doesn't fix is usually taken from those bands, and is only rough.", "Coordinates of k are in the reciprocal axes of the conventional cell."], "structure": {"cell": {"a": 15.148, "b": 8.961, "c": 10.634, "beta": 133.05}, "sites": [["Ba", "8f", 0.1819, 0.0334, 0.0571], ["Cu", "4e", 0, 0.6651, 0.25], ["Cu", "8f", 0.0103, 0.3348, 0.508], ["V", "4e", 0, 0.3609, 0.25], ["S", "8f", 0.1139, 0.5005, 0.9812], ["S", "8f", 0.1214, 0.1871, 0.7399], ["S", "8f", 0.1209, 0.2268, 0.2554]], "relaxed_in": "r²SCAN", "starting_structure": "a calculated one from the Materials Project"}, "values": {"band_gap_eV": 1.55, "gap_type": "indirect", "valence_top_at": "near k = (0.53, 0, −0.05)", "conduction_bottom_at": "near k = (0, 0.6, 0)", "least_direct_gap_eV": 1.66, "least_direct_gap_at": "near k = (0.95, 0.12, −0.03)", "band_gap_with_spin_orbit_eV": 1.55}, "ground_state": {"method": "r²SCAN", "program": "dft", "energy_above_hull_meV_per_atom": 23, "band_gap_eV": 0.8, "magnetic_order": "none"}, "notes_on_the_results": {"notes": ["Spin–orbit coupling doesn't change the gap in r²SCAN on this structure, and so is taken not to change HSE06's."]}, "run_times": {"this_property": ["HSE06 single point with band energies (24 atoms, 3×3×3 k-mesh, bands at 4 k-points): 54 s on 32 vCPUs (AMD EPYC).", "r²SCAN+SOC single point with band energies (24 atoms, 3×3×3 k-mesh, with a search for the band edges over many further k-points): 41 s on 16 vCPUs (AMD EPYC).", "Together these used 40 vCPU-minutes.", "Of these, the runs added for a study of the band edges with spin–orbit coupling (methods run: r²SCAN+SOC) used 11 vCPU-minutes.", "A calculation may also rest on runs that weren't added for it."]}}